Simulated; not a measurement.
{"formula": "CsVS2", "space_group": "C2/c", "property": "phonon spectrum", "method": {"name": "harmonic phonons by finite displacements in r²SCAN+rVV10", "program": "The DFT code for the forces and phonopy 4.13 for the interpolation, with our own scripts for the force constants and sums", "known_error": "In our tests of r²SCAN on insulators without moments, the highest optical frequency at Γ, without any longitudinal shift, was typically 1.3% from the measured one (91 crystals) and the entropy at 298 K 1.2% (62), with nine in ten within about 6 and 4%, but one soft polar mode was 30% too low."}, "notes": ["The force constants are from frozen waves at 6 distinct wavevectors, on a superlattice that is at least 11 Å across.", "The LO–TO splitting is from Born charges and ε∞ found by perturbation theory with r²SCAN.", "The optical frequencies at Γ are without the shift of the longitudinal modes.", "The sums over the modes are given whether or not the crystal survives to each temperature, and leave out anharmonicity and thermal expansion.", "An instability between the calculated wavevectors could be missed, as could a weak one to a uniform strain.", "The Debye temperature is that of a Debye spectrum with the same mean frequency, and can lie far from the usual one, which rests on the sound waves.", "The dispersion's lines are in the reciprocal axes of the conventional cell, and run from Γ up to the wave that doubles the primitive cell. A point with * is interpolated, which is least sure for the lowest branches, and can make a real mode imaginary. At ζ = 0 the longitudinal modes have their shift for that direction.", "Wavevectors q are in the reciprocal axes of the conventional cell. After ≡ comes the shortest equivalent one."], "caution": "The crystal's structure or ground state is in some doubt; see the notes after the results.", "structure": {"cell": {"a": 7.353, "b": 12.323, "c": 5.549, "beta": 111.68}, "sites": [["Cs", "4e", 0, 0.152, 0.25], ["V", "4e", 0, 0.5018, 0.25], ["S", "8f", 0.1839, 0.4009, 0.0939]], "relaxed_in": "r²SCAN+rVV10", "starting_structure": "a calculated one, made by putting other elements into a structure from the Materials Project or the Crystallography Open Database and relaxing it with the learned potential PET-OMat"}, "values": {"has_imaginary_modes": false, "highest_frequency_cm-1": 478, "optical_frequencies_at_gamma_cm-1": [50, 61, 61, 74, 79, 79, 84, 141, 146, 147, 150, 159, 242, 294, 362, 394, 406, 408, 464, 468, 469], "highest_longitudinal_frequency_at_gamma_cm-1": 478, "frequencies_at_zone_boundary_cm-1": {"q = (1, 0, 0) ≡ (0, 1, 0)": [15, 36, 49, 53, 59, 69, 72, 74, 75, 81, 139, 147, 150, 152, 163, 241, 295, 362, 393, 406, 407, 465, 470, 472], "q = (1/2, 1/2, 0)": [30, 47, 49, 51, 54, 60, 71, 74, 82, 84, 139, 143, 150, 150, 159, 242, 294, 362, 392, 406, 408, 463, 473, 477], "q = (0, 0, 1/2)": [46, 46, 53, 53, 58, 58, 86, 86, 92, 92, 130, 130, 177, 177, 184, 184, 333, 333, 397, 397, 441, 441, 470, 470], "q = (1/2, 1/2, 1/2)": [47, 49, 50, 56, 61, 62, 81, 85, 92, 94, 129, 132, 177, 178, 185, 186, 332, 333, 397, 397, 438, 441, 469, 472], "q = (1, 0, 1/2) ≡ (0, 1, 1/2)": [50, 50, 56, 56, 62, 62, 82, 82, 94, 94, 129, 129, 180, 180, 184, 184, 332, 332, 397, 397, 437, 437, 472, 472]}, "dispersion_cm-1": {"(ζ, 0, 0)": {"ζ = 0": [0, 0, 0, 50, 61, 61, 76, 79, 79, 103, 141, 147, 147, 150, 159, 242, 294, 362, 394, 406, 408, 464, 469, 478], "ζ = 1/4*": [20, 28, 34, 51, 56, 59, 71, 80, 82, 97, 140, 145, 148, 150, 159, 242, 294, 362, 394, 406, 408, 463, 471, 478], "ζ = 1/2*": [38, 47, 48, 52, 52, 60, 64, 80, 83, 83, 139, 143, 151, 151, 159, 242, 294, 362, 393, 406, 407, 463, 473, 477], "ζ = 3/4*": [32, 45, 47, 50, 55, 68, 71, 74, 79, 79, 139, 145, 150, 151, 161, 242, 295, 362, 393, 406, 407, 465, 473, 473], "ζ = 1": [15, 36, 49, 53, 59, 69, 72, 74, 75, 81, 139, 147, 150, 152, 163, 241, 295, 362, 393, 406, 407, 465, 470, 472]}, "(0, ζ, 0)": {"ζ = 0": [0, 0, 0, 50, 61, 61, 74, 79, 84, 98, 141, 146, 148, 150, 159, 242, 294, 362, 394, 406, 408, 468, 469, 472], "ζ = 1/4*": [4, 10, 20, 52, 60, 61, 74, 77, 85, 96, 140, 147, 148, 150, 160, 242, 295, 362, 394, 406, 408, 467, 469, 472], "ζ = 1/2*": [9, 21, 39, 53, 59, 60, 70, 77, 85, 91, 140, 147, 148, 151, 161, 242, 295, 362, 394, 406, 407, 466, 470, 472], "ζ = 3/4*": [13, 31, 51, 56, 56, 59, 70, 77, 83, 83, 139, 147, 149, 151, 163, 241, 295, 362, 393, 406, 407, 466, 470, 472], "ζ = 1": [15, 36, 49, 53, 59, 69, 72, 74, 75, 81, 139, 147, 150, 152, 163, 241, 295, 362, 393, 406, 407, 465, 470, 472]}, "(0, 0, ζ)": {"ζ = 0": [0, 0, 0, 50, 61, 61, 79, 79, 82, 84, 141, 146, 147, 150, 159, 242, 294, 371, 394, 406, 408, 464, 469, 469], "ζ = 1/8*": [12, 19, 38, 53, 60, 60, 79, 81, 84, 92, 128, 133, 154, 161, 161, 237, 299, 367, 399, 405, 406, 465, 467, 470], "ζ = 1/4*": [26, 35, 54, 56, 58, 58, 80, 80, 98, 110, 118, 122, 151, 170, 171, 225, 308, 358, 401, 402, 411, 462, 467, 470], "ζ = 3/8*": [39, 46, 51, 55, 58, 59, 81, 83, 98, 103, 115, 142, 154, 176, 176, 207, 320, 346, 398, 399, 426, 453, 468, 470], "ζ = 1/2": [46, 46, 53, 53, 58, 58, 86, 86, 92, 92, 130, 130, 177, 177, 184, 184, 333, 333, 397, 397, 441, 441, 470, 470]}}, "density_of_states": {"bin_width_cm-1": 25, "percent_of_modes": [1, 9, 16, 13, 6, 6, 8, 4, 1, 2, 0, 1, 2, 2, 3, 5, 7, 2, 11, 1]}, "mean_frequency_cm-1": 204, "mean_frequency_by_element_cm-1": {"Cs": 57, "V": 281, "S": 239}, "debye_temperature_of_the_mean_frequency_K": 392, "widest_gap_cm-1": 51, "branch_groups": [{"branches": 16, "range_cm-1": [0, 243], "kinetic_energy_percent": {"S": 45, "Cs": 37, "V": 18}}, {"branches": 2, "range_cm-1": [294, 372], "kinetic_energy_percent": {"S": 80, "V": 20}}, {"branches": 6, "range_cm-1": [392, 478], "kinetic_energy_percent": {"S": 54, "V": 46}}], "zero_point_energy_meV_per_atom": 38.0, "vibrational_free_energy_meV_per_atom": {"50 K": 37, "100 K": 31, "200 K": 9, "298 K": -22, "600 K": -160, "1000 K": -402}, "vibrational_entropy_J_per_K_mol_atoms": {"50 K": 6.4, "100 K": 14.6, "200 K": 26.7, "298 K": 35.1, "600 K": 51.5, "1000 K": 64.0}, "isochoric_heat_capacity_J_per_K_mol_atoms": {"50 K": 9.2, "100 K": 14.6, "200 K": 20.0, "298 K": 22.3, "600 K": 24.2, "1000 K": 24.7}, "isochoric_specific_heat_at_298_K_J_per_g_K": 0.359, "mean_on_site_force_constant_N_per_m": {"Cs": 28, "V": 312, "S": 147}, "rms_displacement_along_one_axis_at_298_K_Å": {"Cs": 0.151, "V": 0.116, "S": 0.137}, "rms_displacement_along_one_axis_at_0_K_Å": {"Cs": 0.049, "V": 0.046, "S": 0.059}, "rms_displacement_by_axis_at_298_K_Å": {"Cs": {"a": 0.146, "b": 0.152, "c": 0.15}, "V": {"a": 0.119, "b": 0.13, "c": 0.088}, "S": {"a": 0.139, "b": 0.148, "c": 0.112}}}, "ground_state": {"method": "r²SCAN+rVV10", "program": "dft", "energy_above_hull_meV_per_atom": 66, "magnetic_order": "none"}, "notes_on_the_results": {"notes": ["The zone's boundary is listed only where a wave doubles the cell. The softest mode there has 47% of its kinetic energy on Cs, 30% on S and 23% on V.", "The remaining notes are on the crystal's structure and ground state.", "In r²SCAN+rVV10, a gap as narrow as this crystal's is often half the real one, or less."]}, "run_times": {"this_property": ["r²SCAN+rVV10 single point, 58 runs: from 7 s (8 atoms, 240 k-points) to 78 s (16 atoms, 120 k-points) on 16 vCPUs, summing to 20 min.", "r²SCAN DFPT permittivity and Born charges with their ground state (8 atoms, 162 k-points, further k-points of its own for the field's response): 24 s on 16 vCPUs (AMD EPYC).", "phonopy, phonon spectrum and thermal properties from given force constants (8 atoms): 2 s on 4 vCPUs (AMD EPYC).", "phonopy, phonon density of states from given force constants (8 atoms): 2 s on 4 vCPUs (AMD EPYC).", "phonopy, phonon dispersion from given force constants (8 atoms): 2 s on 4 vCPUs (AMD EPYC).", "Together these used 5.5 vCPU-hours."]}}